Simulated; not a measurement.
{"formula": "RbLa(SO4)2", "space_group": "P2/c", "property": "spin–orbit splittings at the band edges", "method": {"name": "r²SCAN with spin–orbit coupling", "program": "dft", "known_error": "In our tests on 11 semiconductors with no atom heavier than tellurium, r²SCAN's split-off energies were typically 5% under the measured ones (in Carrier and Wei, arXiv:cond-mat/0403409), while its gaps are usually too narrow, and its spin splittings have had only one test against measurement (Sakano et al., arXiv:1205.3005)."}, "notes": ["The bands, and so the gap, were made self-consistent with spin–orbit coupling, with no atom moved.", "The crystal has an inversion, which with time reversal keeps every level twofold, so no band's spins are split.", "Coordinates of k are in the reciprocal axes of the conventional cell.", "The remaining notes are on the crystal's structure and ground state.", "The gap in r²SCAN is typically 20 to 30% too narrow, by our tests."], "caution": "The crystal's structure or ground state is in some doubt; see the notes after the results.", "values": {"r²SCAN_gap_without_the_coupling_eV": 5.44, "r²SCAN_gap_with_the_coupling_eV": 5.37, "valence_top_at": "Γ", "conduction_bottom_at": "near k = (0.33, 0.5, −0.33)", "valence_spin_splitting_meV": 0, "valence_spin_splitting_coefficient_α_eV_Å": 0, "conduction_spin_splitting_meV": 0, "conduction_spin_splitting_coefficient_α_eV_Å": 0}, "structure": {"cell": {"a": 8.917, "b": 5.368, "c": 8.029, "beta": 94.78}, "sites": [["Rb", "2e", 0, 0.2012, 0.25], ["La", "2f", 0.5, 0.1258, 0.25], ["S", "4g", 0.2738, 0.3039, 0.8431], ["O", "4g", 0.1364, 0.294, 0.9265], ["O", "4g", 0.2679, 0.1395, 0.6938], ["O", "4g", 0.3092, 0.4371, 0.2955], ["O", "4g", 0.4083, 0.2066, 0.9526]], "relaxed_in": "r²SCAN", "starting_structure": "a guess, made by putting other elements into another crystal's structure, and relaxing or resizing it with learned potentials"}, "ground_state": {"method": "r²SCAN", "program": "dft", "energy_above_hull_meV_per_atom": 19, "magnetic_order": "none"}, "notes_on_the_results": {"notes": ["Without the coupling, neither edge is a threefold level that lies clear of the other bands, so no split-off energy is given.", "The remaining notes are on the crystal's structure and ground state.", "The crystal lies 19 meV per atom above another structure of this formula, one built by analogy with a form of RbEuS₂O₈, in space group C2/c."]}, "run_times": {"this_property": ["r²SCAN+SOC single point with band energies (24 atoms, 24 k-points, with a search for the band edges over many further k-points): 23 s on 16 vCPUs (AMD EPYC)."]}}